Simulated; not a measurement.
{"formula": "SrLaMnSnO6", "space_group": "P1", "property": "surface energy and band edges", "of": {"face": "(0 1 0)", "terminations": ["O, with O at 0.13 Å and SrMnSnO at 1.20 Å beneath it as cut", "O, with O at 0.14 Å and Sr at 1.09 Å beneath it as cut"]}, "method": {"name": "r²SCAN+U (U = 1.7 eV on Mn) on a slab", "program": "dft"}, "notes": ["The slab's two sides differ, so its energy and stress are their means, and any pair of numbers is in the order of the terminations.", "With a U, the d or f electrons at a face may have several states, and no other was sought.", "The slab is bare and stoichiometric. A learned potential (PET-OMat) chose its cut.", "The values leave out spin–orbit coupling.", "The remaining notes are on the crystal's structure and ground state.", "In our tests on oxides, the gap in r²SCAN with a U missed measured ones by 0.5 eV on average, and was about as often too wide as too narrow.", "r²SCAN+U can choose the wrong magnetic order, or give one to a crystal that really has none.", "With a U, an order of the d orbitals can distort a crystal far more than it really does."], "caution": "Some of these results are doubtful; see the notes after them.", "structure": {"cell": {"a": 5.713, "b": 5.761, "c": 7.825, "alpha": 89.38, "beta": 89.6, "gamma": 86.27}, "sites": [["Sr", "1a", 0, 0, 0], ["Sr", "1a", 0.4937, 0.5571, 0.5018], ["La", "1a", 0.007, 0.0736, 0.5006], ["La", "1a", 0.5118, 0.4932, 0.0029], ["Mn", "1a", 0.0031, 0.5335, 0.2507], ["Mn", "1a", 0.5003, 0.0294, 0.752], ["Sn", "1a", 0.5024, 0.0269, 0.2519], ["Sn", "1a", 0.9996, 0.536, 0.7509], ["O", "1a", 0.0853, 0.547, 0.0091], ["O", "1a", 0.1976, 0.8096, 0.7095], ["O", "1a", 0.2226, 0.8342, 0.2926], ["O", "1a", 0.2753, 0.3218, 0.289], ["O", "1a", 0.284, 0.2998, 0.7089], ["O", "1a", 0.4324, 0.0579, 0.9928], ["O", "1a", 0.5854, 0.0141, 0.5105], ["O", "1a", 0.7011, 0.7521, 0.7968], ["O", "1a", 0.7178, 0.7298, 0.2085], ["O", "1a", 0.7686, 0.2383, 0.2153], ["O", "1a", 0.7869, 0.2708, 0.7899], ["O", "1a", 0.9311, 0.5114, 0.4916]], "relaxed_in": "r²SCAN+U (U = 1.7 eV on Mn)", "starting_structure": "a calculated one from the Alexandria database", "slab": {"atoms": 120, "thickness_A": 17.2, "surface_cell": {"a": 7.82, "b": 11.43, "gamma": 90.4}}}, "values": {"mean_surface_energy_J_per_m2": null, "ionisation_energy_eV": null, "electron_affinity_eV": null}, "ground_state": {"method": "r²SCAN+U", "program": "dft", "energy_above_hull_meV_per_atom": 33, "magnetic_order": "ferromagnetic"}, "notes_on_the_results": {"notes": ["As cut, the slab has an electric field inside, from a polar cut or from charge that passes between its sides, and it wasn't relaxed. Another termination of this face needn't have one. Such a field tilts a slab's levels, and makes its energy depend on its thickness. So its figures are unreliable, and none is given as a value.", "The cut breaks 13.4 Sr–O (2.62 to 2.81 Å), 4.5 Mn–O (1.94 to 2.23 Å) and 4.5 Sn–O (2.02 to 2.07 Å) bonds per nm², for the two new faces together.", "The remaining notes are on the crystal's structure and ground state.", "The crystal's relaxation began in space group Pc with 20 atoms in the primitive cell, and didn't keep that symmetry.", "The gap depends on the magnetic order: on the k-points of the final runs in r²SCAN+U, an order with opposed spins at +3.6 meV per Mn has a gap about 0.6 eV wider than the given order's."], "on_the_method": {"known_error": "None applies, since it gives no value."}}, "run_times": {"this_property": ["The learned potential PET-OMat, first guess at the structure, which DFT may not use (40 atoms): 12 s on 4 vCPUs (AMD EPYC).", "The learned potential PET-OMat, screening and relaxations of candidate slabs, 8 runs: from 9 s (at most 96 atoms) to 7.8 min (at most 200 atoms, 7 faces) on 16 vCPUs (AMD EPYC), summing to 24 min.", "r²SCAN+U single point, 19 runs (spin-polarised): from 63 s (40 atoms, 72 k-points) to 25 min (200 atoms, 9 k-points, cell with vacuum) on 16 vCPUs (AMD EPYC), summing to 2.1 h.", "r²SCAN+U single point, 5 runs (spin-polarised, cell with vacuum): from 12 min (120 atoms, 35 k-points) to 36 min (200 atoms, 25 k-points) on 32 vCPUs (AMD EPYC), summing to 95 min.", "r²SCAN+U relaxation in a fixed cell, 3 runs (spin-polarised): from 3.1 min (80 atoms, 6 k-points, cell with vacuum, 7 steps) to 7.2 min (120 atoms, 6 k-points, cell with vacuum, 7 steps) on 16 vCPUs (AMD EPYC), summing to 14 min.", "r²SCAN+U single point with band energies, 3 runs (spin-polarised): from 15 s (20 atoms, 36 k-points, bands at 1 k-point) to 9.2 min (120 atoms, 12 k-points, bands at 17 k-points, cell with vacuum) on 16 vCPUs (AMD EPYC), summing to 9.9 min.", "HSE06 single point with band energies (20 atoms, 36 k-points, bands at 1 k-point, spin-polarised): 58 s on 16 vCPUs (AMD EPYC).", "Together these used 97 vCPU-hours.", "These runs were for 8 cuts of its faces together."]}}